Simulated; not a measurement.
{"formula": "SrY3Ag4", "space_group": "P4/mmm", "property": "relaxed structure and formation energy", "method": {"name": "r²SCAN", "program": "dft", "known_error": "On alloys and other crystals with few anions or none in our tests, it missed measured formation enthalpies by 0.05 eV per atom and volumes by 1.5% on average. Its competing phases and elements may have used any of our builds. Put on one zero, their energies agreed within 0.13 meV per atom in nine of ten, but about one magnetic run in fifty ended in another state."}, "notes": ["A learned potential took the relaxation's first steps, and DFT finished it. No distortion of lower symmetry was looked for, except any that an order of spins or orbitals brings, so the crystal may be unstable against one.", "The hull is built from a list of measured and predicted phases of these elements, in the same method. Most of those were relaxed by a learned potential and then loosely by DFT, which in a few left the potential's cell as it was.", "In our tests the cohesive energies of 22 transition metals missed by 0.4 eV per atom on average, and a compound carries its elements' errors in proportion.", "The states at the Fermi level are averaged over about 0.1 eV.", "A label such as Y1 counts that element's sites, in the structure's order.", "The formation energy is relative to fcc Sr (ferromagnetic in r²SCAN, unlike the real metal; the moments lower that metal by about 8 meV per Sr atom), hcp Y (ferromagnetic in r²SCAN, unlike the real metal; the moments lower that metal by about 40 meV per Y atom) and fcc Ag.", "Our list of phases has no other structure of this formula, so none was compared."], "values": {"formation_energy_eV_per_atom": -0.266, "energy_above_hull_meV_per_atom": 49, "cohesive_energy_eV_per_atom": 3.47, "band_gap_eV": 0.0, "states_at_fermi_level_per_eV_per_atom": 0.66, "unenhanced_sommerfeld_coefficient_mJ_per_K2_per_mol_of_atoms": 1.55, "density_g_per_cm3": 6.54, "volume_Å3_per_atom": 24.95, "magnetic_order": "none", "dimensions_of_bonding": 3, "is_polar": false, "nearest_neighbours_Å": {"Y–Ag": 3.11, "Sr–Ag": 3.28}, "neighbours": {"Sr": "8 Ag at 3.28 Å and 6 Y (4 at 3.68 and 2 at 3.69 Å)", "Y1": "8 Ag at 3.11 Å, 4 Y at 3.68 Å and 2 Sr at 3.69 Å", "Y2": "8 Ag at 3.28 Å, 4 Sr at 3.68 Å and 2 Y at 3.69 Å", "Y3": "8 Ag at 3.11 Å and 6 Y (4 at 3.68 and 2 at 3.69 Å)", "Ag": "6 Y (4 at 3.11 and 2 at 3.28 Å), 2 Sr at 3.28 Å and 5 Ag (1 at 3.40 and 4 at 3.68 Å)"}, "lowest_mixture_of_other_formulas": [{"formula": "YAg", "space_group": "Pm-3m", "share_of_atoms": 0.75, "formation_energy_eV_per_atom": -0.323, "structure_is_from": "the Materials Project"}, {"formula": "SrAg", "space_group": "Pnma", "share_of_atoms": 0.25, "formation_energy_eV_per_atom": -0.289, "structure_is_from": "the Materials Project"}], "energy_above_that_mixture_meV_per_atom": 49}, "structure": {"cell": {"a": 5.2, "c": 7.381}, "sites": [["Sr", "1a", 0, 0, 0], ["Y", "1b", 0, 0, 0.5], ["Y", "1c", 0.5, 0.5, 0], ["Y", "1d", 0.5, 0.5, 0.5], ["Ag", "4i", 0, 0.5, 0.27]], "relaxed_in": "r²SCAN", "before_relaxation": {"source": "a calculated one from the Alexandria database", "space_group": "P4/mmm", "cell": {"a": 5.243, "c": 7.396}, "sites": [["Sr", "1a", 0, 0, 0], ["Y", "1b", 0, 0, 0.5], ["Y", "1c", 0.5, 0.5, 0], ["Y", "1d", 0.5, 0.5, 0.5], ["Ag", "4i", 0, 0.5, 0.2682]]}}, "notes_on_the_results": {"notes": ["No lower state came from starting with parallel or opposed spins."]}, "run_times": {"relaxation_and_ground_state": ["The learned potential PET-MAD, first guess at the structure, which DFT may not use (8 atoms): 12 s on 4 vCPUs (AMD EPYC).", "r²SCAN single point, 13 runs (8 atoms): from 6 s (150 k-points, spin-polarised, light settings) to 16 s (490 k-points) on 4 vCPUs (AMD EPYC), summing to 2.5 min.", "r²SCAN single point, 4 runs (16 atoms, 96 k-points, spin-polarised, light settings): 12 to 17 s each on 16 vCPUs (AMD EPYC), summing to 58 s.", "r²SCAN relaxation (8 atoms, 245 k-points, 5 steps): 17 s on 4 vCPUs (AMD EPYC).", "r²SCAN single point with band energies (8 atoms, 216 k-points, bands at 123 k-points): 24 s on 4 vCPUs (AMD EPYC).", "Together these used 29 vCPU-minutes."]}}